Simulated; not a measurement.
{"formula": "Nb2Co2AlBi", "space_group": "I-42d", "property": "refractive index and optical absorption", "method": {"name": "r²SCAN by independent particles, moved to HSE06's gap, without excitons, local fields, phonons or spin–orbit coupling", "program": "dft", "known_error": "In our tests on 54 crystals with direct gaps over 1.2 eV, it missed the refractive index measured below the gap by 3% on average, while Abbe numbers were about a quarter too high, and absorption near the edge was often only half the measured."}, "notes": ["If p, d or f levels of Bi form a band edge, spin–orbit coupling mixes them, which can brighten a weak or forbidden transition, though not one that parity forbids.", "The onsets share the error of HSE06's gap. In our tests on eight compounds of Cr, Fe, Co or Ni without moments, HSE06's gap was always wider than the measured one, by 0.5 to 2.3 eV, about as much as it lay above plain r²SCAN's.", "The remaining notes are on the crystal's structure and ground state.", "r²SCAN puts the magnetic metals Cr, Fe and Co too low in energy beside many of their compounds, so one that has been made can seem unstable, most of all where that element is among its competing phases.", "In an intermetallic compound, boride, carbide or silicide of a transition metal, the gap in r²SCAN can be too wide as well as too narrow."], "caution": "Some of these results are doubtful; see the notes after them.", "structure": {"cell": {"a": 5.896, "c": 11.782}, "sites": [["Nb", "8c", 0, 0, 0.2409], ["Co", "8d", 0.2343, 0.25, 0.125], ["Al", "4a", 0, 0, 0], ["Bi", "4b", 0, 0, 0.5]], "relaxed_in": "r²SCAN", "starting_structure": "a calculated one from the Open Quantum Materials Database"}, "values": {"refractive_index_at_long_wavelengths": 4.66, "electronic_permittivity": 21.7, "refractive_index_at_589_nm": 6.95, "refractive_index_at_589_nm_by_polarisation": {"across c": 6.96, "along c": 6.93}, "birefringence_at_long_wavelengths": 0.014, "birefringence_at_589_nm": 0.033, "abbe_number": null, "onset_of_direct_absorption_at_1_per_μm_eV": 1.51, "onset_above_band_gap_eV": 0.24, "onset_of_direct_absorption_at_10_per_μm_eV": 1.8, "direct_absorption_at_589_nm_per_μm": 35, "efficiency_of_an_ideal_solar_cell_0.5_μm_thick_by_direct_absorption_percent": 27.0}, "ground_state": {"method": "r²SCAN", "program": "dft", "energy_above_hull_meV_per_atom": 144, "magnetic_order": "none"}, "notes_on_the_results": {"notes": ["Every transition is moved up by 0.22 eV, which makes the least direct gap 1.27 eV, as in HSE06. That is also its band gap.", "The transition across r²SCAN's least direct gap, at Γ, is forbidden or nearly so: its Kane energy 2|p|²/m is under 0.01 eV. The first transition at that point whose mean Kane energy is 1 eV or more lies 0.52 eV higher.", "The polarisations' onsets lie close together: their spread, from where one reaches 1 per μm to where all do, is 0.05 eV.", "Up to 8 eV, the mean ε₂, smoothed by 0.1 eV, has a peak of 51 at 2.5 eV.", "Light of 589 nm lies above the direct gap, so the index there is the real part of a complex one, which we haven't tested and which can change fast with the wavelength. The mean index doesn't rise from 656 nm to 486, where it is 6.59 and 6.06, so it has no Abbe number.", "Sunlight (AM1.5G) offers 36.8 mA/cm² above the band gap of 1.27 eV, of which a film 500 nm thick on a mirror, with no reflection at its front, absorbs 30.4. With only the radiative loss of a perfect absorber with that gap, a film's efficiency would be 27.0%.", "Spin–orbit coupling, which is left out, narrows the least direct gap by 0.06 eV, and may move the onsets by as much."]}, "run_times": {"this_property": ["HSE06 single point with band energies (12 atoms, 75 k-points, bands at 5 k-points): 31 s on 16 vCPUs (AMD EPYC).", "r²SCAN single point with independent-particle optics (12 atoms, 75 k-points, 160 bands, k·p interpolation between the k-points): 73 s on 4 vCPUs (AMD EPYC).", "r²SCAN single point with independent-particle optics (12 atoms, 75 k-points, 1 k-point for the optics, 57 empty bands): 22 s on 4 vCPUs (AMD EPYC).", "Together these used 15 vCPU-minutes."]}}